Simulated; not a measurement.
{"formula": "Sr6FeIr2O12", "space_group": "C2/m", "property": "surface energy and work function", "of": {"face": "(1 0 0)", "termination": "half a plane of Fe, with Sr at 0.73 Å beneath it as cut"}, "method": {"name": "r²SCAN on a slab", "program": "dft", "known_error": "In our r²SCAN tests on four faces of Fe and Ni, work functions were 0.25 to 1.0 eV too low, and Fe's mean surface energy matched measurement; other magnets' are untested."}, "notes": ["The slab was started in the crystal's magnetic order, and no other was tried at the face.", "The surface stress is rough: in our test on one face of a metal, it went from 0.8 to 1.9 N/m with the mesh and the thickness.", "The moments are sizes, for each element's outermost atoms, however deep those lie. Each is within a sphere whose radius is about 0.4 of its atom's shortest bond, so a change in that bond at the face changes the value by that alone.", "The cut leaves half of one plane on each side, and a face that ends in a whole plane can have very different values.", "The cut breaks 21.0 Sr–O (2.67 to 2.75 Å) and 7.9 Fe–O (1.98 to 2.04 Å) bonds per nm², for the two new faces together.", "The slab's atoms weren't shaken in DFT, so any distortion that orders the orbitals at the face may have been missed. In our tests with a U on six faces whose ions have a choice of orbitals, shaking lowered two surface energies, by 12 and 23%.", "The slab is bare and stoichiometric. A learned potential (PET-OMat) chose its cut and starting positions, from which r²SCAN relaxed it. A reconstruction may have been missed, and no other thickness was tried.", "The values leave out spin–orbit coupling.", "The remaining notes are on the crystal's structure and ground state.", "Without a U, r²SCAN can turn an insulating oxide or halide with moments into a metal.", "The magnetic orders were compared without spin–orbit coupling, which is strong on Ir, and can change which is lowest.", "r²SCAN can give a metal moments that are too large, or that the real one lacks, and can choose the wrong order."], "caution": "Some of these results are doubtful; see the notes after them.", "structure": {"cell": {"a": 16.596, "b": 5.525, "c": 6.891, "beta": 113.66}, "sites": [["Sr", "4i", 0.114, 0, 0.7078], ["Sr", "4i", 0.211, 0, 0.2919], ["Sr", "4i", 0.452, 0, 0.7115], ["Fe", "2a", 0, 0, 0], ["Ir", "4i", 0.3329, 0, 1], ["O", "4e", 0.25, 0.25, 0], ["O", "4i", 0.0538, 0, 0.3227], ["O", "4i", 0.281, 0, 0.6769], ["O", "4i", 0.3886, 0, 0.322], ["O", "8j", 0.0844, 0.2529, 0.0006]], "relaxed_in": "r²SCAN", "starting_structure": "a guess, made by putting other elements into another crystal's structure, and relaxing or resizing it with learned potentials", "slab": {"atoms": 84, "thickness_A": 15.2, "surface_cell": {"a": 6.89, "b": 11.05, "gamma": 90.0}}}, "values": {"surface_energy_J_per_m2": 1.15, "work_function_eV": 3.17, "tensile_surface_stress_averaged_over_directions_N_per_m": 0.2, "outer_atoms_move_out_from_slab_middle_A": {"Fe": -0.37}, "moment_within_spheres_of_topmost_atoms_μB": {"Fe": 3.18, "Ir": 0.72}, "their_moment_within_spheres_in_the_crystal_μB": {"Fe": 3.8, "Ir": 0.73}}, "ground_state": {"method": "r²SCAN", "program": "dft", "energy_above_hull_meV_per_atom": 0, "magnetic_order": "ferromagnetic", "kind_of_order_is_decided_in_this_method": false}, "notes_on_the_results": {"notes": ["In r²SCAN+U (U = 2.5 eV on Fe) the crystal is a metal. Here it's relaxed and cut without the U, which our slabs keep only for closed shells, or for magnets with a clear gap. The slab's d or f electrons may still have settled in other orbitals than the crystal's, which isn't checked directly.", "The remaining notes are on the crystal's structure and ground state.", "The magnetic order is undecided, since the lowest states are too close to rank with confidence.", "The ground state's Fermi level lies about 0.6 eV below a gap of about 0.5 eV, with 3 holes between them for every 21 atoms.", "Spin–orbit coupling takes the ground state's density of states at the Fermi level from 0.07 to 0.20 per eV per atom."]}, "run_times": {"this_property": ["The learned potential PET-OMat, first guess at the structure, which DFT may not use (21 atoms): 14 s on 4 vCPUs (AMD EPYC).", "The learned potential PET-OMat, screening and relaxations of candidate slabs, 4 runs: from 1.8 min (at most 161 atoms, 1 face) to 7.8 min (at most 96 atoms, 16 faces) on 16 vCPUs, summing to 16 min.", "r²SCAN relaxation in a fixed cell, 4 runs (spin-polarised, cell with vacuum): from 4.8 min (84 atoms, 21 k-points, 7 steps) to 17 min (42 atoms, 30 k-points, 10 steps) on 16 vCPUs (Intel Xeon), summing to 45 min.", "r²SCAN single point, 8 runs (spin-polarised): from 2.9 min (21 atoms, 728 k-points) to 16 min (84 atoms, 35 k-points, cell with vacuum) on 16 vCPUs, summing to 62 min.", "r²SCAN single point with band energies (42 atoms, 56 k-points, bands at 20 k-points, spin-polarised, cell with vacuum): 12 min on 16 vCPUs (Intel Xeon).", "Together these used 36 vCPU-hours.", "These runs were for 4 cuts of its faces together."]}}